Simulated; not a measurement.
{"formula": "AgAl7", "space_group": "R-3m", "property": "plasma frequency and Fermi velocity", "method": {"name": "r²SCAN", "program": "The DFT code and BoltzTraP2 26.3.1", "known_error": "In our tests on 28 metals, its plasma frequencies missed the measured ones by 13% in the median and were mostly too high, most of all in the magnets Fe and FeSn, at 1.7 and 2.6 times the measured."}, "notes": ["BoltzTraP2 interpolated the bands from 2893 irreducible k-points. The sums over the Fermi surface are at 300 K, without spin–orbit coupling. The plasma frequency is Drude's, unscreened. All electrons are taken to have one mean free path λ, which isn't calculated. Correlations that make electrons heavier are left out."], "structure": {"cell": {"a": 2.85, "c": 54.905}, "sites": [["Ag", "3a", 0, 0, 0], ["Al", "3b", 0, 0, 0.5], ["Al", "6c", 0, 0, 0.1249], ["Al", "6c", 0, 0, 0.2501], ["Al", "6c", 0, 0, 0.375]], "relaxed_in": "r²SCAN", "starting_structure": "a calculated one from the Alexandria database"}, "values": {"plasma_frequency_eV": 8.79, "rms_fermi_velocity_1e5_m_per_s": 12.1, "resistivity_times_mean_free_path_1e-16_ohm_m2": 8.22, "lowest_plasma_frequency_eV": 8.3, "highest_plasma_frequency_eV": 9.02, "resistivity_times_mean_free_path_along_best_axis_1e-16_ohm_m2": 7.71, "resistivity_times_mean_free_path_along_worst_axis_1e-16_ohm_m2": 9.48}, "ground_state": {"method": "r²SCAN", "program": "dft", "energy_above_hull_meV_per_atom": 8, "magnetic_order": "none"}, "notes_on_the_results": {"notes": ["The plasma frequency is 9.02 eV in the ab plane and 8.30 along c, with a root mean square of 8.79. On their own k-mesh, these sums have 0.32 states per eV and atom at the Fermi level.", "The resistivity times λ is 7.71 × 10⁻¹⁶ Ω m² in the ab plane and 9.48 along c, with a harmonic mean of 8.22."]}, "run_times": {"this_property": ["r²SCAN single point with band energies, 2 runs (8 atoms, 392 k-points): 9 s (bands at 60 k-points) and 13 s (bands at 169 k-points) on 4 vCPUs (AMD EPYC).", "r²SCAN single point with band energies, 8 runs (8 atoms, 392 k-points): from 7 s (bands at 391 k-points) to 15 s (bands at 1,250 k-points) on 16 vCPUs (AMD EPYC), summing to 81 s.", "BoltzTraP2, band interpolation and Boltzmann transport, 5 runs (8 atoms, 7 bands): from 11 s (60 irreducible k-points) to 71 s (2,893 irreducible k-points) on 4 vCPUs (AMD EPYC), summing to 2.1 min.", "Together these used 31 vCPU-minutes."]}}